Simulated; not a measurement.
{"formula": "Ga7AlAs8", "space_group": "F-43m", "property": "a dopant's or impurity's charge states, levels and formation energy", "of": {"defect": "C on Al's site"}, "series": ["Guests on Al's site in Ga7AlAs8 (F-43m)", "C on Al's site in different crystals"], "results": {"r²SCAN": {"method": {"name": "r²SCAN supercell at one k-point, searched from several starting structures in PBEsol, corrected for its size, and set against HSE06's band edges, with the energies of the states that are stable or nearly so from a larger supercell of 128 atoms at four k-points", "program": "VASP 6.6.1 for the supercells and the alignment of the band edges, and our DFT code for the host's permittivities, gap in HSE06 and competing phases, with our own scripts for the search, the relaxations and the size correction", "known_error": "As it's run here, 16 levels of single donors were 0.12 eV from measured ones on average, or 39% of their mean depth. It gave no value for 4 more, which may be the harder ones. The tests of the method as it's run here weren't blind: the calculation, and our rules for which values count, were refined after results on those cases had been seen, though nothing was fitted to them. With earlier builds and no larger supercell, a blind test missed our pass mark on 20 donors, whose depths were 0.15 eV from measured ones on average (75% of the mean depth). Formation energies were checked only for 8 interstitial 3d metals in Si, and were 0.43 eV (16%) from measured ones on average, and mostly too low.", "formation_energies": "They are VASP's, all raised by 0.01 eV, which is our DFT code's difference from it on single points at a charge of +1, each with its own elements. That is because VASP's PAW files here are lighter."}, "values": {"host_band_gap_in_HSE06_eV": 1.48, "stable_charges": [1, 0, -1], "transition_levels": [{"charges": "+1/0", "above_valence_band_eV": 1.0, "below_conduction_band_eV": 0.48}, {"charges": "0/-1", "above_valence_band_eV": 1.24, "below_conduction_band_eV": 0.25}], "formation_energy_with_fermi_level_at_valence_band_top_eV": {"+1": 3.27, "0": 4.27, "-1": 5.51, "-2": 7.5}, "formation_energy_with_fermi_level_in_mid_gap_eV": 4.01, "growth_for_these_energies": {"favours_the_defect": "most", "chemical_potentials_from_elements_at_0_K_eV": {"C": 0.0, "Al": -1.25}, "in_equilibrium_with": ["elemental As", "elemental C", "solid AlAs from the Materials Project"]}, "unpaired_electrons": {"+1": 0, "0": 1, "-1": 0}}, "bader_charges": {"method": "Bader's partition of r²SCAN's density in our DFT code, on VASP's structures and spins, in units of e. They are usually much smaller than formal charges.", "by_the_cell's_charge": {"+1": {"guest": -0.82, "atom_that_it_replaces": 2.1, "nearest_neighbours": [{"element": "As", "count": 4, "mean_charge": -0.28, "in_the_perfect_crystal": -1.11}]}, "0": {"guest": -0.74, "atom_that_it_replaces": 2.1, "nearest_neighbours": [{"element": "As", "count": 4, "mean_charge": -0.33, "in_the_perfect_crystal": -1.11}]}, "−1": {"guest": -0.93, "atom_that_it_replaces": 2.1, "nearest_neighbours": [{"element": "As", "count": 3, "mean_charge": -0.21, "in_the_perfect_crystal": -1.11}]}}}, "second_code": {"method": "Our DFT code repeated the stable states in r²SCAN as single points on VASP's structures and spins, with its own PAW files and its own energies of the elements. It then searched each for a lower electronic state, with the spin free and the atoms held. The structures, the band edges, any change in a larger supercell and any hydrogen-like estimate are taken from the first calculation, so those aren't checked.", "levels_above_valence_band": {"(+1/0)": {"VASP_eV": 1.0, "dft_eV": 1.02, "difference_as_percent_of_the_gap": 0.9}, "(0/−1)": {"VASP_eV": 1.24, "dft_eV": 1.22, "difference_as_percent_of_the_gap": -1.1}}, "formation_energy_from_the_elements_in_mid_gap": {"VASP_eV": 5.25, "dft_eV": 5.26, "difference_as_percent": 0.2}, "search_by_charge": {"+1": "It found no state more than 0.05 eV lower.", "0": "It found no state more than 0.05 eV lower.", "−1": "It found no state more than 0.05 eV lower."}}, "g0w0": {"method": "Our DFT code ran G₀W₀ from r²SCAN, without spin–orbit coupling, on the host's own cell, with a k-mesh of 2×2×2, and on the defect's closed shells, with the supercell's 64 sites and one k-point. A closed shell's quasiparticle gives the level with the atoms held, and our own code corrects that for the cell's size, taking its charge as a point. VASP's energy of the relaxation that follows is added where an electron leaves, and subtracted where one arrives. A level that takes several electrons at once is the mean of its steps. These levels weren't converged in the cell's size or checked against measurements, and a d or f level can depend strongly on the functional from which G₀W₀ starts.", "host's_gap_eV": 1.55, "levels": {"(+1/0)": {"r²SCAN's_level_as_percent_of_HSE06's_gap": 68, "G₀W₀'s_level_above_its_valence_band_eV": 1.2, "as_percent_of_its_gap": 77, "steps": [{"from_charge": 1, "to_charge": 0, "G₀W₀'s_level_with_the_atoms_held_eV": 1.28, "r²SCAN's_relaxation_energy_eV": 0.14, "change_in_a_larger_supercell_eV": 0.06}]}, "(0/−1)": {"r²SCAN's_level_as_percent_of_HSE06's_gap": 83, "G₀W₀'s_level_above_its_valence_band_eV": 1.31, "as_percent_of_its_gap": 84, "steps": [{"from_charge": -1, "to_charge": 0, "G₀W₀'s_level_with_the_atoms_held_eV": 0.8, "r²SCAN's_relaxation_energy_eV": 0.56, "change_in_a_larger_supercell_eV": -0.05}]}}}}, "HSE06": {"method": {"name": "HSE06 supercell at one k-point, with the atoms relaxed from where r²SCAN left them after a search in PBEsol, and corrected for its size, with r²SCAN's changes of energy in a larger supercell of 128 atoms at four k-points", "program": "Our DFT code, after the semilocal runs in VASP 6.6.1, with our own scripts for the search, the relaxations and the size correction", "known_error": "As it's run here, 19 levels of single donors were 0.10 eV from measured ones on average, or 32% of their mean depth. It gave no value for 1 more, which may be the harder ones. The tests of the method as it's run here weren't blind: the calculation, and our rules for which values count, were refined after results on those cases had been seen, though nothing was fitted to them. With an earlier build of VASP, no larger supercell and the atoms held, a blind test missed our pass mark on 20 donors, whose depths were 0.13 eV from measured ones on average (59% of the mean depth)."}, "values": {"host_band_gap_eV": 1.48, "stable_charges": [1, 0, -1], "transition_levels": [{"charges": "+1/0", "above_valence_band_eV": 1.18, "below_conduction_band_eV": 0.3}, {"charges": "0/-1", "above_valence_band_eV": 1.3, "below_conduction_band_eV": 0.19}], "capture_of_a_carrier": {"check_of_the_relaxation_energy": {"method": "r²SCAN in VASP, on its own structures, corrected for each cell's size", "in_the_first_supercell_at_one_k_point_eV": 0.1, "in_128_atoms_with_four_k_points_eV": 0.13}, "charge_before": 0, "captures": "hole", "zero_phonon_line_eV": 1.18, "relaxation_energy_eV": 0.12, "mean_phonon_energy_meV": 28, "huang_rhys_factor": 4.1, "classical_barrier_to_nonradiative_capture_eV": 2.41, "emission_peak_if_radiative_eV": 1.06, "emission_width_at_300_K_eV": 0.19}}}, "DD-RSH-CAM": {"method": {"name": "DD-RSH-CAM supercell at one k-point, with the atoms relaxed from where r²SCAN left them after a search in PBEsol, and corrected for its size, with r²SCAN's changes of energy in a larger supercell of 128 atoms at four k-points", "program": "Our DFT code, after the semilocal runs in VASP 6.6.1, with our own scripts for the search, the relaxations and the size correction", "known_error": "As it's run here, 20 levels of single donors were 0.15 eV from measured ones on average, or 50% of their mean depth, and mostly too deep. The tests of the method as it's run here weren't blind: the calculation, and our rules for which values count, were refined after results on those cases had been seen, though nothing was fitted to them. With an earlier build of VASP, no larger supercell and the atoms held, a blind test missed our pass mark on 17 donors, whose depths were 0.19 eV from measured ones on average (79% of the mean depth)."}, "values": {"host_band_gap_eV": 1.71, "stable_charges": [1, 0, -1], "transition_levels": [{"charges": "+1/0", "above_valence_band_eV": 1.14, "below_conduction_band_eV": 0.57}, {"charges": "0/-1", "above_valence_band_eV": 1.4, "below_conduction_band_eV": 0.31}], "capture_of_a_carrier": {"check_of_the_relaxation_energy": {"method": "r²SCAN in VASP, on its own structures, corrected for each cell's size", "in_the_first_supercell_at_one_k_point_eV": 0.1, "in_128_atoms_with_four_k_points_eV": 0.13}, "charge_before": 0, "captures": "hole", "zero_phonon_line_eV": 1.14, "relaxation_energy_eV": 0.12, "mean_phonon_energy_meV": 29, "huang_rhys_factor": 4.2, "classical_barrier_to_nonradiative_capture_eV": 2.18, "emission_peak_if_radiative_eV": 1.02, "emission_width_at_300_K_eV": 0.19}}}}, "formation_energy_from_the_elements_in_mid_gap": {"about": "The guest comes from its element at 0 K, and any atom that it replaces returns to its own, so no compound limits their chemical potentials. The Fermi level is in the middle of HSE06's gap, and each method has its own lowest charge there. The elements have r²SCAN's structures and magnetic orders in each method, but for weak moments and moves worth under 0.05 eV, and any change that r²SCAN found in a larger supercell is added in each. Unless it's noted otherwise, the r²SCAN and rev-vdW-DF2 values are VASP's, shifted by our DFT code's difference from it on single points in r²SCAN. The HSE06 value comes from the same code and supercells as its levels, with no dispersion forces. The rev-vdW-DF2 value comes from single points in VASP on r²SCAN's structures and spins, at each charge within 0.5 eV of the lowest in r²SCAN. HSE06's and rev-vdW-DF2's formation energies haven't been checked against measurements.", "r²SCAN": {"program": "VASP, shifted towards our DFT code", "charge": 1, "energy_eV": 5.26}, "HSE06": {"program": "our DFT code", "charge": 1, "energy_eV": 5.23, "by_charge_with_fermi_level_at_valence_band_top_eV": {"+1": 4.49, "0": 5.67, "−1": 6.96}}, "rev-vdW-DF2": {"program": "VASP, shifted towards our DFT code", "charge": 1, "energy_eV": 4.57}, "agreement": {"on_the_sign": "they agree", "spread_eV": 0.69, "spread_as_percent_of_the_mean_size": 14}}, "explaining_quantities": {"about": "These are for the first supercell, and the charges that came out stable, except those whose energy is only an estimate. Each functional relaxes from the last one's structure, and stops once it's predicted to gain under 8 meV more (16 in r²SCAN, after its first step), so distances may be a few hundredths of an Å off its own minimum, or still the last one's. One k-point can split bonds that should be equal, by as much as 6% for a soft centre in a narrow gap, and so a splitting of that size doesn't show a real distortion. A guest's move off its site may be false too. Orbitals are Kohn–Sham ones at the supercell's one k-point, which misses the band edges, and count from that functional's own valence-band top with no correction for the cell's charge, so they aren't transition levels. The nearest atoms needn't all be bonded.", "host_band_edges_on_r²SCAN's_structure_with_the_mean_potentials_aligned": {"r²SCAN": {"valence_band_top_eV": 0.0, "conduction_band_bottom_eV": 1.06}, "HSE06": {"valence_band_top_eV": -0.17, "conduction_band_bottom_eV": 1.31}}, "host_static_permittivity_in_r²SCAN_principal_values": [13.1, 13.1, 13.1], "r²SCAN": {"moments_and_shares": "within VASP's atomic spheres", "nearest_atoms_of_the_replaced_atom_Å": {"As": [2.45, 2.45, 2.45, 2.45]}, "by_charge": {"+1": {"nearest_atoms_Å": {"As": [2.11, 2.11, 2.11, 2.12]}, "guest_off_its_site_Å": 0.01, "largest_move_of_a_host_atom_Å": 0.34, "the_cell's_moment_μB": 0, "highest_filled_orbital": {"eV": -0.21, "percent_on_the_guest": 0}, "lowest_empty_orbital": {"eV": 0.98, "percent_on_the_guest": 16}}, "0": {"nearest_atoms_Å": {"As": [2.13, 2.14, 2.14, 2.14]}, "guest_off_its_site_Å": 0.01, "largest_move_of_a_host_atom_Å": 0.33, "the_cell's_moment_μB": 1, "moment_on_the_guest_μB": 0.13, "highest_filled_orbital": {"eV": 0.81, "percent_on_the_guest": 17}, "lowest_empty_orbital": {"eV": 1.1, "percent_on_the_guest": 15}}, "-1": {"nearest_atoms_Å": {"As": [1.99, 1.99, 1.99], "Ga": [3.2]}, "guest_off_its_site_Å": 1.08, "largest_move_of_a_host_atom_Å": 0.35, "the_cell's_moment_μB": 0, "highest_filled_orbital": {"eV": 0.39, "percent_on_the_guest": 31}, "lowest_empty_orbital": {"eV": 1.42, "percent_on_the_guest": 18}}}}, "HSE06": {"moments_and_shares": "Hirshfeld's and Voronoi's, in our DFT code", "nearest_atoms_of_the_replaced_atom_Å": {"As": [2.45, 2.45, 2.45, 2.45]}, "by_charge": {"+1": {"nearest_atoms_Å": {"As": [2.11, 2.11, 2.11, 2.12]}, "guest_off_its_site_Å": 0.01, "largest_move_of_a_host_atom_Å": 0.34, "the_cell's_moment_μB": 0, "highest_filled_orbital": {"eV": -0.23, "percent_on_the_guest": 1}, "lowest_empty_orbital": {"eV": 1.43, "percent_on_the_guest": 11}}, "0": {"nearest_atoms_Å": {"As": [2.12, 2.14, 2.14, 2.14]}, "guest_off_its_site_Å": 0.0, "largest_move_of_a_host_atom_Å": 0.33, "the_cell's_moment_μB": 1, "moment_on_the_guest_μB": 0.13, "highest_filled_orbital": {"eV": 1.0, "percent_on_the_guest": 12}, "lowest_empty_orbital": {"eV": 1.53, "percent_on_the_guest": 10}}, "-1": {"nearest_atoms_Å": {"As": [1.98, 1.98, 1.98], "Ga": [3.19]}, "guest_off_its_site_Å": 1.09, "largest_move_of_a_host_atom_Å": 0.35, "the_cell's_moment_μB": 0, "highest_filled_orbital": {"eV": 0.41, "percent_on_the_guest": 34}, "lowest_empty_orbital": {"eV": 1.83, "percent_on_the_guest": 13}}}}, "DD-RSH-CAM": {"moments_and_shares": "Hirshfeld's and Voronoi's, in our DFT code", "nearest_atoms_of_the_replaced_atom_Å": {"As": [2.44, 2.44, 2.44, 2.44]}, "by_charge": {"+1": {"nearest_atoms_Å": {"As": [2.1, 2.1, 2.1, 2.11]}, "guest_off_its_site_Å": 0.01, "largest_move_of_a_host_atom_Å": 0.34, "the_cell's_moment_μB": 0, "highest_filled_orbital": {"eV": -0.22, "percent_on_the_guest": 1}, "lowest_empty_orbital": {"eV": 1.44, "percent_on_the_guest": 11}}, "0": {"nearest_atoms_Å": {"As": [2.12, 2.13, 2.13, 2.13]}, "guest_off_its_site_Å": 0.01, "largest_move_of_a_host_atom_Å": 0.33, "the_cell's_moment_μB": 1, "moment_on_the_guest_μB": 0.14, "highest_filled_orbital": {"eV": 0.92, "percent_on_the_guest": 12}, "lowest_empty_orbital": {"eV": 1.54, "percent_on_the_guest": 11}}, "-1": {"nearest_atoms_Å": {"As": [1.98, 1.98, 1.98], "Ga": [3.18]}, "guest_off_its_site_Å": 1.11, "largest_move_of_a_host_atom_Å": 0.35, "the_cell's_moment_μB": 0, "highest_filled_orbital": {"eV": 0.36, "percent_on_the_guest": 32}, "lowest_empty_orbital": {"eV": 1.89, "percent_on_the_guest": 15}}}}}, "structure": {"host": {"relaxed_in": "r²SCAN", "relaxed_by": "our DFT code", "cell": {"a": 11.34}, "sites": [["Ga", "4a", 0, 0, 0], ["Ga", "24g", 0.0002, 0.25, 0.25], ["Al", "4b", 0.5, 0.5, 0.5], ["As", "16e", 0.3751, 0.3751, 0.3751], ["As", "16e", 0.875, 0.875, 0.875]], "starting_structure": "an ordered model of a disordered alloy, made by putting other elements into a structure from the Materials Project or the Crystallography Open Database and relaxing it with the learned potential PET-OMat"}, "defect_in_r²SCAN": {"supercell_vectors_Å": [[0.0, 11.34, 0.0], [-11.34, 0.0, 0.0], [0.0, 0.0, 11.34]], "the_16_nearest_atoms_from_the_guest_by_charge_Å": {"+1": [["As", -1.21, -1.21, -1.23], ["As", 1.23, -1.21, 1.21], ["As", -1.21, 1.23, 1.21], ["As", 1.22, 1.22, -1.22], ["Ga", -2.77, -0.03, 2.77], ["Ga", -0.02, -2.77, 2.77], ["Ga", -2.77, -2.78, 0.03], ["Ga", -2.77, 0.06, -2.79], ["Ga", -2.77, 2.79, -0.06], ["Ga", 0.06, 2.79, 2.77], ["Ga", 2.79, 0.06, 2.77], ["Ga", 0.06, -2.77, -2.79], ["Ga", 2.79, -2.77, -0.06], ["Ga", -0.02, 2.79, -2.79], ["Ga", 2.79, -0.03, -2.79], ["Ga", 2.79, 2.79, 0.03]], "0": [["As", 1.23, 1.23, -1.23], ["As", -1.21, -1.21, -1.27], ["As", -1.21, 1.27, 1.21], ["As", 1.27, -1.21, 1.21], ["Ga", -2.76, -2.76, -0.01], ["Ga", 0.01, -2.76, 2.76], ["Ga", -2.76, 0.01, 2.76], ["Ga", 2.78, -0.03, -2.78], ["Ga", -0.03, 2.78, -2.78], ["Ga", 0.01, -2.77, -2.79], ["Ga", 2.78, 2.78, 0.03], ["Ga", -2.77, 0.02, -2.79], ["Ga", 2.79, -2.77, -0.01], ["Ga", -2.77, 2.79, -0.01], ["Ga", 2.79, 0.02, 2.77], ["Ga", 0.01, 2.8, 2.77]], "-1": [["As", -0.69, 1.73, 0.69], ["As", -0.69, -0.7, -1.73], ["As", 1.73, -0.7, 0.69], ["Ga", -2.23, -2.22, -0.59], ["Ga", 0.59, -2.22, 2.23], ["Ga", -2.23, 0.59, 2.23], ["As", 1.95, 1.95, -1.96], ["As", -0.81, -0.8, 3.66], ["As", -0.81, -3.65, 0.82], ["As", -3.65, -0.8, 0.81], ["Ga", -2.1, 3.37, -0.66], ["Ga", 0.66, 3.38, 2.1], ["Ga", 3.37, 0.65, 2.11], ["Ga", -2.11, 0.66, -3.37], ["Ga", 0.66, -2.11, -3.37], ["Ga", 3.37, -2.11, -0.66]]}}}, "notes": {"on all the methods": ["Charges from +1 to −3 were calculated, in a supercell of 64 atoms whose images lie 11.3 Å apart. There, at one mean-value k-point, away from Γ, VASP relaxed 57 defect structures with PBEsol, and then, with r²SCAN, the best at each charge that the defect held. A relaxation stops, often at its first step in the second functional, once it is predicted to gain under 4 meV more in the first or 8 meV in the second (16 after its first step), and that gain is counted. One that runs out of steps may have up to 50 meV left. The size correction (after Kumagai and Oba) uses a static permittivity of 13.1. Of the structures in PBEsol, 28 began from random distortions, at charges of +1, 0 and −1. Where PBEsol left other forms near the best there, the lowest few were relaxed in r²SCAN too. Last, four in PBEsol began from the best structure of a nearby charge. That stage, with its finds carried to nearby charges, lowered the first supercell's own state by 0.05 eV at −1 and 0.17 eV at −2.", "Only the nearest neighbours are listed, so longer bonds may be left out.", "Every value leaves out spin–orbit coupling, which in r²SCAN narrows the host's gap by 0.10 eV (10%).", "The host was relaxed with its symmetry kept. On a coarser k-mesh that both codes took, VASP's gap with the supercell's PAW files differs from our DFT code's in HSE06 by −0.015 eV (−1.0%), and in DD-RSH-CAM by −0.066 eV (−3.8%). The conduction-band bottom is set by our DFT code's gap, so depths below it from VASP's cells would change by as much against VASP's own.", "DD-RSH-CAM's share of exact exchange comes from the electronic permittivity in r²SCAN, and wasn't made self-consistent. Fitted to the screening in the random-phase approximation on r²SCAN's bands, its inverse range is 1.20 Å⁻¹.", "The search can still miss a lower structure. In 91 settled defects of a random sample, twelve further random starting structures at each charge that they held lowered the least energy at some Fermi level by over 0.1 eV in 11, in r²SCAN's first supercell. The median of those falls was 0.4 eV (17% of the gap), and the largest 1.9 eV. Counting unstable charges too, 27 of 424 states fell by over 0.1 eV. This record's values include no such further random structures.", "At a charge of −1 and −2, the stage with random starts replaced the search's earlier state, for a gain of under 0.5 eV. That earlier state didn't go on to any larger supercell or hybrid, where it could be the lower. ", "To scale any error here, 0.1 eV is 6.7% of this crystal's gap in HSE06. The tests and other runs of ours that the methods' notes cite mostly used earlier builds of the programs."], "on r²SCAN": ["Aligned by the mean electrostatic potential, HSE06's valence-band top lies 0.17 eV below r²SCAN's, and its conduction-band bottom 0.25 eV above r²SCAN's, whose gap is 1.06 eV with the supercell's settings. Unless it is said below, a deep level stays put while those edges move, so its depth changes by that edge's shift.", "With r²SCAN, VASP also relaxed the states that are stable or nearly so in a larger supercell, of 128 atoms whose images lie 16.0 Å apart, and corrected them likewise. That changed their energies by +0.03 eV at +1, +0.08 eV at 0 and +0.03 eV at −1. In that cell they and the perfect crystal were last relaxed with four k-points in place of one, which by itself changed their energies by up to 0.04 eV. The results include those changes, while the structures and the relaxation that follows a capture are the first cell's. Any other charge takes the change of the nearest one that was repeated. Counting from the valence-band top, the first cell alone gave (+1/0) at 0.95 eV; (0/−1) at 1.29 eV.", "At a charge of 0, with one unpaired electron, it has 4 As at 2.13 Å, where Al had 4 As at 2.45 Å. At a charge of −1, it has 3 As at 1.99 Å, where Al had 4 As at 2.45 Å (of which 1 As is now 3.39 Å away), and lies 1.1 Å off the site.", "These energies put the crystal 2 meV per atom above its competing phases of other formulas, which is within the functional's error, so it is taken as level with them, which narrows the chemical potentials' range or fixes them.", "At a charge of 0 the defect can capture a hole from the valence-band top, which frees 1.00 eV. The atoms then move, by 1.5 amu^½ Å in mass-weighted distance, and give 0.10 eV to phonons, so the emission peaks at 0.91 eV. By the forces that set off that motion, the phonons' mean energy is 26 meV, and so the Huang–Rhys factor is 3.8. That makes the band 0.12 eV wide at half its height in the cold, and 0.17 eV at 300 K. The two states' parabolas cross 2.1 eV up, which is the classical barrier to capture without light. Any error in HSE06's gap passes into these energies. Stiff modes rule the phonons' mean energy, so the Huang–Rhys factor is a lower bound. In our tests of an earlier version of this method in GaN, emission peaks were 0.15 to 0.9 eV too low, or 4 to 26% of its gap.", "With the Fermi level at the valence-band top, the formation energy is 9.98 eV at a charge of −3. By these runs that charge is never stable, and in a larger cell the defect may not keep it.", "At a charge of −2, where it isn't stable, the last carriers may be the band's own, which only so small a cell holds near the defect. The level (0/−1) lies inside r²SCAN's own conduction band, and would leave the gap if it moved with that edge to HSE06's. The charge 0 is stable by only 0.12 eV, which is within this method's error, so it may not be stable at all.", "The chemical potentials rest on energies at 0 K in r²SCAN, by our DFT code, of the elements, the host and any competing phases, each relaxed within its symmetry and searched for lower magnetic states in small cells. Those phases were picked from lists of known and predicted crystals by earlier calculations and learned potentials' estimates, so one may have been missed. Unmeasured cells that seem to be only the host with a little of the guest weren't counted."], "on HSE06": ["Our DFT code then relaxed the perfect cell and six of the defect's structures in HSE06, on the same lattice. The perfect cell's atoms hardly moved. The valence-band top and the gap of 1.48 eV are HSE06's by our DFT code for the crystal's own cell, whose atoms were relaxed likewise, but on a k-mesh and with its symmetry kept. That hardly changed the gap.", "At each structure's end our DFT code searched for a lower electronic state, with the net spin free. The atoms were held in that search, so it can miss a state that is lower only once they have moved. For the states that count it found none more than 0.03 eV lower.", "With r²SCAN, VASP also relaxed the states that are stable or nearly so in a larger supercell, of 128 atoms whose images lie 16.0 Å apart, and corrected them likewise. That changed their energies by +0.03 eV at +1, +0.08 eV at 0 and +0.03 eV at −1. In that cell they and the perfect crystal were last relaxed with four k-points in place of one, which by itself changed their energies by up to 0.04 eV. HSE06 wasn't run in that cell, and its energies at those charges are given the same changes. Any other charge takes the change of the nearest one that was repeated.", "As the Fermi level rises through the gap, the defect's charge goes from +1 to 0, then −1. (+1/0) lies 1.18 eV above the valence-band top and 0.30 eV below the conduction-band bottom. (0/−1) lies 1.30 eV above the valence-band top and 0.19 eV below the conduction-band bottom.", "Counting from the valence-band top, the study from r²SCAN's energies, in the same gap, has (+1/0) at 1.00 eV; (0/−1) at 1.24 eV.", "At a charge of 0, with one unpaired electron and 42% of the atoms' spin on one C and three As, it has 4 As at 2.14 Å, where Al had 4 As at 2.45 Å. At a charge of −1, it has 3 As at 1.98 Å, where Al had 4 As at 2.45 Å (of which 1 As is now 3.35 Å away), and lies 1.1 Å off the site.", "The defect's own relaxation in HSE06 gained 0.01 eV at +1, 0.01 eV at 0, 0.01 eV at −1, 0.01 eV at −2 and 0.01 eV at −3.", "At a charge of 0 the defect can capture a hole from the valence-band top, which frees 1.18 eV. The atoms then move, by 1.5 amu^½ Å in mass-weighted distance, and give 0.12 eV to phonons, so the emission peaks at 1.06 eV. By the forces that set off that motion, the phonons' mean energy is 28 meV, and so the Huang–Rhys factor is 4.1. That makes the band 0.14 eV wide at half its height in the cold, and 0.19 eV at 300 K. The two states' parabolas cross 2.4 eV up, which is the classical barrier to capture without light. Any error in HSE06's gap passes into these energies. Stiff modes rule the phonons' mean energy, so the Huang–Rhys factor is a lower bound. This hybrid's light, as it's calculated here, wasn't checked against measurement.", "The charge 0 is stable by only 0.06 eV, which is within this method's error, so it may not be stable at all."], "on DD-RSH-CAM": ["Our DFT code then relaxed the perfect cell and six of the defect's structures in DD-RSH-CAM, on the same lattice. The perfect cell's atoms moved by up to 0.01 Å, which gained 0.00 eV, and the defect's structures were given the same moves beforehand. The valence-band top and the gap of 1.71 eV are DD-RSH-CAM's by our DFT code for the crystal's own cell, whose atoms were relaxed likewise, but on a k-mesh and with its symmetry kept. That hardly changed the gap. DD-RSH-CAM's share of exact exchange falls from 100% at short range to 9% at long range, which is the inverse of the crystal's electronic permittivity, and is half way between at 0.4 Å.", "At each structure's end our DFT code searched for a lower electronic state, with the net spin free. The atoms were held in that search, so it can miss a state that is lower only once they have moved. For the states that count it found none more than 0.03 eV lower.", "With r²SCAN, VASP also relaxed the states that are stable or nearly so in a larger supercell, of 128 atoms whose images lie 16.0 Å apart, and corrected them likewise. That changed their energies by +0.03 eV at +1, +0.08 eV at 0 and +0.03 eV at −1. In that cell they and the perfect crystal were last relaxed with four k-points in place of one, which by itself changed their energies by up to 0.04 eV. DD-RSH-CAM wasn't run in that cell, and its energies at those charges are given the same changes. Any other charge takes the change of the nearest one that was repeated.", "As the Fermi level rises through the gap, the defect's charge goes from +1 to 0, then −1. (+1/0) lies 1.14 eV above the valence-band top and 0.57 eV below the conduction-band bottom. (0/−1) lies 1.40 eV above the valence-band top and 0.31 eV below the conduction-band bottom.", "Counting from the valence-band top, the study from r²SCAN's energies, in HSE06's gap of 1.5 eV, has (+1/0) at 1.00 eV; (0/−1) at 1.24 eV. That puts (+1/0) 0.48 eV and (0/−1) 0.25 eV below HSE06's conduction-band bottom.", "At a charge of +1, it has 4 As at 2.10 Å, where Al had 4 As at 2.44 Å. At a charge of 0, with one unpaired electron and 43% of the atoms' spin on one C and three As, it has 4 As at 2.13 Å, where Al had 4 As at 2.44 Å. At a charge of −1, it has 3 As at 1.98 Å, where Al had 4 As at 2.44 Å (of which 1 As is now 3.34 Å away), and lies 1.1 Å off the site.", "The defect's own relaxation in DD-RSH-CAM gained 0.01 eV at +1, 0.01 eV at 0, 0.02 eV at −1, 0.03 eV at −2 and 0.02 eV at −3.", "At a charge of 0 the defect can capture a hole from the valence-band top, which frees 1.14 eV. The atoms then move, by 1.5 amu^½ Å in mass-weighted distance, and give 0.12 eV to phonons, so the emission peaks at 1.02 eV. By the forces that set off that motion, the phonons' mean energy is 29 meV, and so the Huang–Rhys factor is 4.2. That makes the band 0.14 eV wide at half its height in the cold, and 0.19 eV at 300 K. The two states' parabolas cross 2.2 eV up, which is the classical barrier to capture without light. Any error in DD-RSH-CAM's gap passes into these energies. Stiff modes rule the phonons' mean energy, so the Huang–Rhys factor is a lower bound. This hybrid's light, as it's calculated here, wasn't checked against measurement."]}, "run_times": ["HSE06 single point, with a search for lower states, in our DFT code, 2 runs (64 atoms): 158 to 872 s each on 8 vCPUs (AMD EPYC, Intel Xeon).", "HSE06 relaxation, with a search for lower states, in our DFT code, 7 runs (64 atoms): 283 to 4,142 s each on 8 vCPUs (AMD EPYC, Intel Xeon).", "HSE06 band edges of the host in our DFT code, 2 runs (16 atoms): 48 to 56 s each on 16 vCPUs (Intel Xeon).", "HSE06 relaxation of the host's own cell in our DFT code (16 atoms): 37 s on 16 vCPUs (Intel Xeon).", "DD-RSH-CAM single point, with a search for lower states, in our DFT code, 2 runs (64 atoms): 286 to 904 s each on 8 vCPUs (Intel Xeon).", "DD-RSH-CAM relaxation, with a search for lower states, in our DFT code, 7 runs (64 atoms): 609 to 2,822 s each on 8 vCPUs (AMD EPYC, Intel Xeon).", "DD-RSH-CAM band edges of the host in our DFT code, 2 runs (16 atoms): 64 to 87 s each on 16 vCPUs (AMD EPYC, Intel Xeon).", "DD-RSH-CAM relaxation of the host's own cell in our DFT code (16 atoms): 61 s on 8 vCPUs (AMD EPYC).", "HSE06 single point of a reference in our DFT code, 2 runs (1 to 4 atoms): 7 to 16 s each on 8 vCPUs (AMD EPYC).", "r²SCAN single point, with a search for lower states, in our DFT code, 4 runs (64 atoms): 94 to 362 s each on 8 vCPUs (Intel Xeon).", "r²SCAN single point of a reference in our DFT code, 2 runs (1 to 4 atoms): 2 to 4 s each on 8 vCPUs (AMD EPYC).", "G₀W₀ of the host in our DFT code (16 atoms): 36 s on 16 vCPUs (Intel Xeon).", "G₀W₀ of a doped supercell in our DFT code, 2 runs (64 atoms): 76 to 85 s each on 16 vCPUs (AMD EPYC)."]}